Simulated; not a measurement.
{"material": "amorphous Be₀.₇Hf₀.₃O₁.₃ on 4H-SiC", "family": "amorphous insulators on GaN and silicon carbide", "design": {"channel": "4H-SiC", "host": "Be", "guest": "Hf", "share": 0.3, "nitrogen": 0}, "what": "one cell of amorphous Be₀.₇Hf₀.₃O₁.₃", "formula": "Be38Hf16O70", "method": "Quenched from the melt with the learned potential PET-MAD, which also gave the vibrations, and relaxed with its cell in r²SCAN (our DFT code). The gap with vibrations is from one snapshot, so its difference from the gap at rest is noisy. A gap is at Γ. It passes over one filled level for every 20 anions, and up to as many empty ones that are spread over fewer than ten atoms. The optical permittivity is from r²SCAN in VASP.", "check_against_measurements": {"summary": "Barriers for holes were compared with 18 photoemission values from three groups, mostly of simple oxides on GaN. A change of insulator within one group's values was 0.63 eV off, against 1.03 eV for predicting no change, but among the metal oxides alone it was hardly better than predicting no change. Barriers for electrons failed the same check (1.6 eV off, no better than no change), and oxynitrides, the interface's own dipole and the other properties are unchecked.", "properties": {"barrier for holes": {"bar": "missed, with an error in a change of 0.63 eV, where 0.5 was allowed and predicting no change gives 1.03", "least_change_taken_as_resolved": "0.65 eV"}}, "failed": {"barrier for electrons": "an error in a change of 1.63 eV, against a bar of 0.50 and 1.60 for predicting no change"}}, "known_limit": "Against 12 measured cases on GaN and SiC, ten of this method's conduction edges were within about 0.8 eV, as often high as low. MgO's was about 3 eV too low, and that of an oxide of Al and Ti 1.5 eV too high. So a change in the barrier for electrons between insulators was no better than predicting none.", "caveats": ["By our own rule, a cell is partly crystallised if its cations' strongest Bragg peak is over half a perfect crystal's. Glassy ones have 0.15 to 0.4 of it, and some lie between.", "The hybrid's gaps of these glasses can miss those of real films by about 2 eV either way. Silica's is 9.9 eV against a measured 8.9 (Afanas'ev and Stesmans, 2000), and MgO's barriers on GaN are 2.3 eV for holes and 0.1 for electrons, against a measured 1.2 and 2.8 (Supardan and colleagues, 2019)."], "quench_ps": 15.3, "partly_crystallised": false, "density_g_cm3": 5.397, "optical_permittivity_zz": 3.199, "gap_ev": {"r2scan": 5.069, "hse06": 6.197, "dielectric_dependent_pbe0": 7.565, "dielectric_dependent_pbe0_with_vibrations": 7.276}, "cations": {"Be": {"anions_around": 3.553, "median_bond_angstrom": 1.598}, "Hf": {"anions_around": 6.062, "median_bond_angstrom": 2.093}}, "largest_force_left_ev_angstrom": 0.04, "structure_from_learned_potential": {"lattice_angstrom": [[11.018, 0.0, 0.0], [0.0, 11.018, 0.0], [0.0, 0.0, 11.018]], "sites_fractional": [["Hf", 0.6049, 0.68, 0.5001], ["O", 0.2487, 0.9585, 0.4834], ["Hf", 0.8556, 0.9306, 0.833], ["O", 0.4567, 0.3847, 0.0528], ["Be", 0.1197, 0.0124, 0.9902], ["O", 0.2429, 0.6084, 0.3337], ["O", 0.0067, 0.9337, 0.9366], ["Be", 0.6895, 0.9731, 0.1056], ["Be", 0.9349, 0.2187, 0.3481], ["O", 0.9866, 0.5594, 0.8275], ["O", 0.7191, 0.0656, 0.4439], ["O", 0.6822, 0.8384, 0.5584], ["Be", 0.5659, 0.115, 0.4351], ["Be", 0.6045, 0.2357, 0.6368], ["O", 0.3181, 0.5875, 0.0514], ["Be", 0.0179, 0.7538, 0.3889], ["O", 0.4249, 0.7654, 0.8325], ["Hf", 0.5118, 0.7612, 0.2246], ["O", 0.3737, 0.8207, 0.3338], ["Be", 0.8633, 0.2209, 0.7621], ["O", 0.5298, 0.5911, 0.1554], ["O", 0.3578, 0.9713, 0.7063], ["O", 0.6303, 0.7327, 0.9605], ["Be", 0.0952, 0.1835, 0.1583], ["O", 0.7407, 0.5524, 0.8329], ["O", 0.1104, 0.4416, 0.3925], ["Be", 0.356, 0.5303, 0.4145], ["Hf", 0.5948, 0.2823, 0.1238], ["O", 0.5809, 0.1476, 0.2861], ["O", 0.4063, 0.06, 0.1347], ["O", 0.1363, 0.0534, 0.6723], ["Be", 0.2496, 0.7511, 0.3268], ["Be", 0.3562, 0.9674, 0.8447], ["O", 0.6388, 0.1003, 0.0814], ["O", 0.8948, 0.3169, 0.4391], ["O", 0.7583, 0.3303, 0.0944], ["Be", 0.2334, 0.2158, 0.9736], ["Be", 0.7195, 0.1326, 0.3227], ["O", 0.5639, 0.577, 0.6527], ["O", 0.131, 0.4143, 0.712], ["Be", 0.15, 0.5142, 0.2736], ["O", 0.4809, 0.9685, 0.9223], ["Hf", 0.2896, 0.743, 0.9615], ["Hf", 0.1318, 0.219, 0.753], ["O", 0.2598, 0.9401, 0.9495], ["Hf", 0.1318, 0.0075, 0.338], ["Be", 0.5365, 0.0485, 0.1896], ["O", 0.1048, 0.7186, 0.974], ["Be", 0.9927, 0.4436, 0.7418], ["O", 0.5003, 0.542, 0.8959], ["Be", 0.3046, 0.1372, 0.185], ["O", 0.2301, 0.2318, 0.1134], ["Be", 0.7978, 0.7281, 0.2832], ["Be", 0.2152, 0.4969, 0.057], ["O", 0.2831, 0.128, 0.3261], ["O", 0.5649, 0.3539, 0.7138], ["O", 0.8353, 0.1676, 0.2606], ["O", 0.1255, 0.8181, 0.324], ["O", 0.9059, 0.4423, 0.6287], ["Be", 0.3878, 0.9558, 0.0414], ["Be", 0.8847, 0.295, 0.5813], ["O", 0.9558, 0.3221, 0.835], ["O", 0.9834, 0.2577, 0.1015], ["O", 0.9673, 0.1923, 0.651], ["O", 0.3088, 0.2437, 0.8562], ["Be", 0.1638, 0.5712, 0.4626], ["Hf", 0.6321, 0.0789, 0.8863], ["O", 0.883, 0.5397, 0.0291], ["O", 0.8712, 0.7517, 0.9089], ["O", 0.3429, 0.4511, 0.7414], ["Hf", 0.2205, 0.2836, 0.4059], ["Hf", 0.9971, 0.4051, 0.0006], ["O", 0.5832, 0.2453, 0.9262], ["Be", 0.2485, 0.9921, 0.6191], ["Be", 0.539, 0.5159, 0.2729], ["Be", 0.5565, 0.8285, 0.8843], ["O", 0.9055, 0.948, 0.6566], ["O", 0.8662, 0.5757, 0.2838], ["O", 0.3681, 0.3843, 0.3845], ["O", 0.6628, 0.7295, 0.3323], ["Hf", 0.9124, 0.5027, 0.4425], ["O", 0.4531, 0.7652, 0.5847], ["O", 0.6014, 0.9179, 0.1968], ["Be", 0.6253, 0.6075, 0.8996], ["Be", 0.3747, 0.9286, 0.4286], ["O", 0.0708, 0.1991, 0.3145], ["Be", 0.8538, 0.6049, 0.1463], ["Be", 0.5072, 0.3285, 0.3959], ["O", 0.5776, 0.3847, 0.2847], ["O", 0.3972, 0.8174, 0.0882], ["O", 0.0384, 0.6415, 0.473], ["Hf", 0.5318, 0.9378, 0.6407], ["O", 0.5789, 0.1072, 0.7043], ["O", 0.484, 0.5902, 0.3854], ["O", 0.5538, 0.2435, 0.4982], ["O", 0.2807, 0.5429, 0.5473], ["O", 0.1154, 0.0335, 0.1504], ["O", 0.8866, 0.8058, 0.3741], ["O", 0.6515, 0.8996, 0.7881], ["O", 0.1728, 0.4337, 0.9394], ["Be", 0.8653, 0.6029, 0.8942], ["Be", 0.8519, 0.2444, 0.1448], ["Be", 0.9941, 0.7992, 0.9693], ["O", 0.4893, 0.998, 0.4728], ["Be", 0.0074, 0.0552, 0.6077], ["O", 0.8112, 0.1084, 0.8382], ["O", 0.2353, 0.2746, 0.581], ["O", 0.1124, 0.4841, 0.1478], ["O", 0.2248, 0.6328, 0.8037], ["O", 0.7441, 0.5532, 0.5131], ["O", 0.7616, 0.2758, 0.66], ["O", 0.7528, 0.9298, 0.9948], ["Be", 0.0944, 0.6381, 0.8581], ["Be", 0.216, 0.4792, 0.8101], ["O", 0.1233, 0.1426, 0.92], ["Hf", 0.8258, 0.931, 0.4906], ["Be", 0.4544, 0.5308, 0.0465], ["Hf", 0.4564, 0.3573, 0.8616], ["Be", 0.7566, 0.7802, 0.0121], ["Be", 0.2535, 0.4166, 0.6291], ["Hf", 0.3994, 0.6311, 0.7062], ["Hf", 0.7122, 0.4607, 0.6795], ["O", 0.8066, 0.7365, 0.1395], ["O", 0.9934, 0.0243, 0.4601]]}, "structure_after_r2scan": {"lattice_angstrom": [[10.877, -0.131, -0.157], [-0.131, 11.079, 0.0], [-0.157, 0.0, 11.03]], "sites_fractional": [["Hf", 0.6053, 0.6801, 0.5039], ["O", 0.2489, 0.9494, 0.4844], ["Hf", 0.8468, 0.9316, 0.828], ["O", 0.4731, 0.3901, 0.0524], ["Be", 0.1365, 0.0015, 0.9338], ["O", 0.2388, 0.6081, 0.3347], ["O", 0.0137, 0.9307, 0.9157], ["Be", 0.6928, 0.981, 0.1049], ["Be", 0.9407, 0.1911, 0.3686], ["O", 0.9771, 0.5697, 0.8166], ["O", 0.7129, 0.0678, 0.4474], ["O", 0.6832, 0.8407, 0.562], ["Be", 0.5627, 0.12, 0.4316], ["Be", 0.6026, 0.2385, 0.6337], ["O", 0.3119, 0.5743, 0.0563], ["Be", 0.0172, 0.7493, 0.3927], ["O", 0.416, 0.7767, 0.8314], ["Hf", 0.5143, 0.7675, 0.2262], ["O", 0.3727, 0.8207, 0.3311], ["Be", 0.8585, 0.2261, 0.7657], ["O", 0.5313, 0.5981, 0.1571], ["O", 0.3604, 0.9661, 0.7025], ["O", 0.6298, 0.7396, 0.9612], ["Be", 0.1028, 0.1786, 0.1597], ["O", 0.7324, 0.5549, 0.8364], ["O", 0.1088, 0.439, 0.3967], ["Be", 0.3553, 0.5335, 0.4117], ["Hf", 0.6101, 0.2889, 0.1259], ["O", 0.5823, 0.1541, 0.2825], ["O", 0.4015, 0.0521, 0.1338], ["O", 0.1401, 0.0573, 0.6601], ["Be", 0.2457, 0.7503, 0.3263], ["Be", 0.3676, 0.9272, 0.8358], ["O", 0.6383, 0.1069, 0.0792], ["O", 0.8941, 0.3058, 0.4407], ["O", 0.7845, 0.3287, 0.106], ["Be", 0.236, 0.2187, 0.9757], ["Be", 0.7195, 0.1284, 0.324], ["O", 0.5638, 0.5809, 0.6576], ["O", 0.1243, 0.41, 0.7137], ["Be", 0.1439, 0.5096, 0.2768], ["O", 0.4879, 0.966, 0.925], ["Hf", 0.288, 0.7297, 0.9661], ["Hf", 0.1492, 0.2193, 0.7428], ["O", 0.2621, 0.9284, 0.9358], ["Hf", 0.1313, 0.008, 0.3467], ["Be", 0.5352, 0.0534, 0.1852], ["O", 0.1026, 0.718, 0.9732], ["Be", 0.9847, 0.4452, 0.7463], ["O", 0.4909, 0.5546, 0.8957], ["Be", 0.2869, 0.1128, 0.1837], ["O", 0.2351, 0.23, 0.1147], ["Be", 0.7998, 0.7292, 0.2869], ["Be", 0.2049, 0.4821, 0.0601], ["O", 0.2896, 0.1261, 0.3366], ["O", 0.5617, 0.3566, 0.7094], ["O", 0.8404, 0.1468, 0.2645], ["O", 0.1224, 0.8165, 0.3273], ["O", 0.9035, 0.4407, 0.6253], ["Be", 0.3875, 0.9527, 0.0364], ["Be", 0.8815, 0.2944, 0.5828], ["O", 0.9251, 0.3384, 0.841], ["O", 0.9876, 0.2322, 0.0935], ["O", 0.9691, 0.1985, 0.6621], ["O", 0.317, 0.2506, 0.8621], ["Be", 0.1615, 0.5684, 0.4633], ["Hf", 0.6304, 0.0894, 0.8844], ["O", 0.8814, 0.5457, 0.0302], ["O", 0.8661, 0.7554, 0.9102], ["O", 0.3388, 0.4522, 0.7458], ["Hf", 0.2273, 0.2824, 0.4034], ["Hf", 0.974, 0.3931, 0.011], ["O", 0.6007, 0.259, 0.9249], ["Be", 0.2504, 0.9881, 0.6168], ["Be", 0.5422, 0.5218, 0.2734], ["Be", 0.5586, 0.8365, 0.8876], ["O", 0.9045, 0.9555, 0.6538], ["O", 0.8636, 0.5799, 0.2862], ["O", 0.3713, 0.3911, 0.3782], ["O", 0.6653, 0.7355, 0.3378], ["Hf", 0.9092, 0.4934, 0.4409], ["O", 0.4526, 0.7648, 0.5854], ["O", 0.6058, 0.9252, 0.1972], ["Be", 0.6219, 0.6155, 0.9002], ["Be", 0.3734, 0.9275, 0.4243], ["O", 0.075, 0.1999, 0.3148], ["Be", 0.8535, 0.6105, 0.1471], ["Be", 0.5103, 0.3344, 0.3916], ["O", 0.5856, 0.3921, 0.2845], ["O", 0.3977, 0.8146, 0.0863], ["O", 0.0366, 0.6363, 0.4748], ["Hf", 0.5329, 0.9402, 0.6353], ["O", 0.574, 0.1111, 0.7036], ["O", 0.484, 0.5942, 0.3838], ["O", 0.5499, 0.2467, 0.494], ["O", 0.2821, 0.5442, 0.549], ["O", 0.1449, 0.0337, 0.1701], ["O", 0.8898, 0.8095, 0.3806], ["O", 0.6516, 0.9026, 0.7873], ["O", 0.1553, 0.4239, 0.9415], ["Be", 0.8621, 0.6058, 0.895], ["Be", 0.8642, 0.224, 0.1528], ["Be", 0.9952, 0.8012, 0.9599], ["O", 0.4882, 0.0003, 0.4688], ["Be", 0.0016, 0.0652, 0.6091], ["O", 0.8103, 0.1092, 0.8375], ["O", 0.2423, 0.2812, 0.5809], ["O", 0.1041, 0.4718, 0.1528], ["O", 0.2218, 0.6262, 0.8081], ["O", 0.7394, 0.5503, 0.5125], ["O", 0.7567, 0.2745, 0.6576], ["O", 0.7602, 0.936, 0.9992], ["Be", 0.0894, 0.6385, 0.8559], ["Be", 0.209, 0.474, 0.8167], ["O", 0.1328, 0.1383, 0.9066], ["Hf", 0.8222, 0.9342, 0.4883], ["Be", 0.4533, 0.532, 0.0516], ["Hf", 0.4637, 0.3651, 0.8619], ["Be", 0.7597, 0.787, 0.0162], ["Be", 0.2507, 0.4218, 0.6304], ["Hf", 0.3975, 0.6318, 0.7075], ["Hf", 0.7126, 0.462, 0.6806], ["O", 0.8075, 0.741, 0.1438], ["O", 0.9808, 0.0517, 0.4578]]}, "run_times": ["r²SCAN and HSE06 on the channel's crystal in our DFT code (8 atoms): 8 s on 16 vCPUs (Intel Xeon).", "melt, quench and vibrations of the glass with PET-MAD, 6 runs (124 atoms): 1,548 to 3,564 s each on 4 vCPUs (AMD EPYC, Intel Xeon).", "r²SCAN relaxation of the glass in our DFT code, 6 runs (124 atoms): 141 to 421 s each on 16 vCPUs (AMD EPYC, Intel Xeon).", "levels of the glass in our DFT code, once with HSE06 and twice with dielectric-dependent PBE0, 6 runs (124 atoms): 295 to 444 s each on 16 vCPUs (AMD EPYC).", "melt and quench of the insulator on the channel with PET-MAD, 10 runs (295 atoms): 850 to 1,586 s each on 16 vCPUs (AMD EPYC, Intel Xeon).", "r²SCAN relaxation of the stack in our DFT code, 10 runs (391 atoms): 220 to 431 s each on 16 vCPUs (AMD EPYC, Intel Xeon)."]}